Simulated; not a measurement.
{"formula": "MgNb2O6", "space_group": "Pbcn", "property": "point defect", "of": {"defect": "interstitial Mg"}, "method": {"name": "HSE06 supercell at one k-point, with the atoms relaxed from where r²SCAN left them after a search in PBEsol, and corrected for its size, with r²SCAN's changes of energy in a larger supercell of 288 atoms", "program": "VASP 6.6.1, with our DFT code for the band gap and the permittivities, and pydefect 0.10.1 for the correction", "known_error": "This sort of defect wasn't checked systematically, but donors' levels deeper than 0.1 eV were 0.3 eV from measured ones on average, and anion vacancies' 0.5 eV; those tests had no larger supercell and no relaxation in the hybrid."}, "notes": ["Charges from +2 to −2 were calculated, in a supercell of 144 atoms whose images lie 11.4 Å apart. There, at one mean-value k-point, away from Γ, VASP relaxed 38 defect structures with PBEsol, and then, with r²SCAN, the best at each charge that the defect held. A relaxation stops, often at its first step in the second functional, once it is predicted to gain under 4 meV more in the first or 8 meV in the second, and that gain is counted. One that runs out of steps may have up to 50 meV left. The size correction (after Kumagai and Oba) uses a static permittivity of 14 to 32 by axis.", "A charge more negative than 0 would be unusual for this defect, and isn't counted.", "Only its likeliest places were calculated, so a lower one may have been missed. Only the nearest neighbours are listed, so longer bonds may be left out.", "In such a compound of Nb, HSE06's gap may be too wide as well as too narrow, and the levels' depths err with it.", "The remaining notes are on the crystal's structure and ground state.", "In a wide-gap oxide of Ti, V, Nb, Ta, Mo or W, the gap in r²SCAN is typically 0 to 15% below the measured edge of absorption, by our tests."], "caution": "Some of these results are doubtful; see the notes after them.", "structure": {"cell": {"a": 14.218, "b": 5.716, "c": 5.028}, "sites": [["Mg", "4c", 0, 0.1655, 0.25], ["Nb", "8d", 0.1597, 0.3161, 0.748], ["O", "8d", 0.0793, 0.1154, 0.5904], ["O", "8d", 0.0958, 0.3948, 0.0714], ["O", "8d", 0.2444, 0.375, 0.4202]], "relaxed_in": "r²SCAN", "starting_structure": "a measured one from the Crystallography Open Database"}, "values": {"host_band_gap_eV": 5.31, "stable_charges": null, "transition_levels": [{"charges": "+2/+1", "above_valence_band_eV": 4.04, "below_conduction_band_eV": 1.27}]}, "ground_state": {"method": "r²SCAN", "program": "our DFT code", "energy_above_hull_meV_per_atom": 0, "magnetic_order": "none"}, "notes_on_the_results": {"notes": ["VASP then relaxed the perfect cell and five of the defect's structures in HSE06, on the same lattice. The perfect cell's atoms moved by up to 0.03 Å, which gained 0.37 eV, and the defect's structures were given the same moves beforehand. The valence-band top is the perfect cell's highest level, moved by r²SCAN's step from its k-point to the true top. The gap of 5.31 eV is HSE06's by our DFT code on r²SCAN's structure, plus the 0.11 eV by which relaxing widened it at the cell's k-point.", "The study in r²SCAN has these doubts. At a charge of −1, but for the move of the conduction-band bottom to HSE06's, electrons are bound hardly more deeply than in the perfect crystal, if at all, and may lie on the host. So that charge isn't counted. At a charge of −2, but for the move of the conduction-band bottom to HSE06's, electrons are bound hardly more deeply than in the perfect crystal, if at all, and may lie on the host. So that charge isn't counted. The charge 0 may be stable, since it gives way only to a state with a further electron in a wide orbital, which so small a cell favours. So its energy and levels aren't settled. Whether a charge more negative than 0 is stable isn't known, since that turns on an energy that this method can't give. The hybrid started only from its structures, so a level beside a charge of −1 and −2 isn't settled here either.", "A charge of −2 isn't counted, since its last carriers may belong to the host, and stay near the defect only in so small a cell. But it may be a real state of the defect.", "At a charge of 0 it was run only without spin, between two states that have spin. So a lower state there may have been missed, and the level that skips it isn't settled.", "With r²SCAN, VASP also relaxed the states that are stable or nearly so in a larger supercell, of 288 atoms whose images lie 15.2 Å apart, and corrected them likewise. That changed their energies by +0.15 eV at +2, +0.02 eV at +1, +0.08 eV at 0, +0.03 eV at −1 and +0.08 eV at −2. HSE06 wasn't run in that cell, and its energies at those charges are given the same changes. A still larger cell might move a level by up to as much again, either way.", "As the Fermi level rises through the gap, the defect's charge seems to go from +2 to +1, then −1, then −2. (+2/+1) lies 4.04 eV above the valence-band top and 1.27 eV below the conduction-band bottom. (+1/−1) isn't settled, and came out 4.41 eV above the valence-band top and 0.90 eV below the conduction-band bottom. It takes more than one electron at once (negative U), and there the charge 0 lies 0.43 eV higher. (−1/−2) isn't settled, and came out 4.74 eV above the valence-band top and 0.57 eV below the conduction-band bottom.", "Counting from the valence-band top, the study from r²SCAN's energies, in HSE06's gap of 5.20 eV on r²SCAN's structure, has (+2/+1) at 4.17 eV; (+1/−1) at 4.58 eV; (−1/−2) at 5.02 eV. Not all of that study's levels are settled.", "At a charge of +2, it has 6 O at 1.97 to 2.03 Å. At a charge of +1, with one unpaired electron and 84% of the atoms' spin on one Nb, it has 6 O at 1.96 to 2.04 Å. At a charge of −1, with one unpaired electron and 77% of the atoms' spin on one Nb, it has 6 O at 1.95 to 2.04 Å. At a charge of −2, it has 6 O at 1.96 to 2.05 Å.", "The defect's own relaxation in HSE06 gained 0.01 eV at +2, 0.11 eV at +1, 0.33 eV at 0, 0.11 eV at −1 and 0.07 eV at −2.", "The following capture's numbers are only for information, and aren't settled, since one of its two states isn't counted as stable. At a charge of −1 the defect can capture a hole from the valence-band top, which frees 3.98 eV. The atoms then rearrange, by 24.9 amu^½ Å in mass-weighted distance, and give 0.74 eV to phonons, so the emission peaks at 3.24 eV. Of that relaxation, 0.22 eV is the correction for the cell's size, mostly for the ions' polarisation beyond it. The motion and its forces are only those within the cell. An atom moves by 1.5 Å or more, so that distance is too long if a like site lies nearer. By the forces that set off that motion, the phonons' mean energy is 88 meV, and so the Huang–Rhys factor is 8.4. That makes the band 0.60 eV wide at half its height in the cold, and 0.62 eV at 300 K. The two states' parabolas cross 3.5 eV up, which is the classical barrier to capture without light. Any error in HSE06's gap passes into these energies. This capture is at the level (0/−1), 3.98 eV above the valence-band top and 1.33 eV below the conduction-band bottom. That isn't among the levels above, since the state at a charge of 0 misses being stable by 0.43 eV where it comes nearest. In that state, it has 6 O at 1.97 to 2.04 Å.", "At a charge of −1 or −2 the defect has more electrons than its kind usually holds. The extra electrons may be trapped on the host's atoms beside it, and no run shows whether they would be lower if trapped far away."]}, "run_times": {"this_property": ["Our DFT code, r²SCAN single point (36 atoms, 24 k-points): 10 s on 4 vCPUs (AMD EPYC 9R45).", "Our DFT code, HSE06 single point with band energies (36 atoms, 18 k-points, bands at 6 k-points): 3.7 min on 16 vCPUs (AMD EPYC).", "Our DFT code, r²SCAN single point with band energies (36 atoms, 50 k-points, bands at 4 k-points): 7 s on 16 vCPUs (AMD EPYC).", "Our DFT code, r²SCAN DFPT Γ-point phonons, permittivity and Born charges with their ground state (36 atoms, 24 k-points, further k-points of its own for the field's response): 1.8 min on 16 vCPUs (Intel Xeon).", "pydefect, finite-size charge corrections, 40 runs: 2 to 4 s each on 4 vCPUs, summing to 1.9 min.", "Its runs, timed or not, include those on the perfect crystal, and the semilocal search for the defect's structures."]}}